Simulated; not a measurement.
{"formula": "KPbBi", "space_group": "Imm2", "property": "relaxed structure and formation energy", "method": {"name": "r²SCAN+rVV10", "program": "dft"}, "notes": ["A learned potential took the relaxation's first steps, and DFT finished it. No distortion of lower symmetry was looked for, except any that an order of spins or orbitals brings, so the crystal may be unstable against one.", "The hull is built from a list of measured and predicted phases of these elements, in the same method. Most of those were relaxed by a learned potential and then loosely by DFT, which in a few left the potential's cell as it was.", "Without spin–orbit coupling, which lowers free atoms of Tl, Pb, Bi and Po, the cohesive energy is too high.", "The states at the Fermi level are averaged over about 0.1 eV.", "A label such as K1 counts that element's sites, in the structure's order.", "The formation energy is relative to bcc K, fcc Pb and rhombohedral Bi."], "values": {"formation_energy_eV_per_atom": -0.357, "energy_above_hull_meV_per_atom": 8, "cohesive_energy_eV_per_atom": 2.55, "band_gap_eV": 0.0, "states_at_fermi_level_per_eV_per_atom": 0.19, "unenhanced_sommerfeld_coefficient_mJ_per_K2_per_mol_of_atoms": 0.44, "density_g_per_cm3": 7.08, "volume_Å3_per_atom": 35.59, "magnetic_order": "none", "formation_energy_with_spin_orbit_eV_per_atom": -0.366, "band_gap_with_spin_orbit_eV": 0.0, "states_at_fermi_level_with_spin_orbit_per_eV_per_atom": 0.18, "dimensions_of_bonding": 3, "is_polar": true, "nearest_neighbours_Å": {"Pb–Bi": 3.19, "K–Bi": 3.9, "K–Pb": 3.9}, "neighbours": {"K1": "6 Bi (4 at 3.90 and 2 at 4.04 Å), 6 Pb (4 at 3.93 and 2 at 4.01 Å) and 4 K (2 at 4.10 and 2 at 4.12 Å)", "K2": "6 Pb (2 at 3.90 and 4 at 3.94 Å), 6 Bi (4 at 3.90 and 2 at 3.92 Å) and 4 K (2 at 4.10 and 2 at 4.12 Å)", "Pb": "4 Bi (2 at 3.19 and 2 at 3.54 Å), 2 Pb at 3.23 and 3.39 Å and 6 K at 3.90 to 4.01 Å", "Bi": "4 Pb (2 at 3.19 and 2 at 3.54 Å), 2 Bi at 3.24 and 3.49 Å and 6 K (4 at 3.90, 1 at 3.92 and 1 at 4.04 Å)"}, "lowest_mixture_of_other_formulas": [{"formula": "K2PbBi2", "space_group": "C2/m", "share_of_atoms": 0.543, "formation_energy_eV_per_atom": -0.395, "structure_is_from": "Alexandria"}, {"formula": "K2PbBi3", "space_group": "P6_3/mmc", "share_of_atoms": 0.233, "formation_energy_eV_per_atom": -0.35, "structure_is_by_analogy": true}, {"formula": "K5Pb24", "space_group": "I-43m", "share_of_atoms": 0.225, "formation_energy_eV_per_atom": -0.148, "structure_is_from": "the Materials Project"}], "energy_above_that_mixture_meV_per_atom": -28}, "structure": {"cell": {"a": 6.619, "b": 6.726, "c": 9.593}, "sites": [["K", "2a", 0, 0, 0], ["K", "2b", 0, 0.5, 0.2482], ["Pb", "4c", 0.2436, 0, 0.3822], ["Bi", "4d", 0, 0.2409, 0.6141]], "relaxed_in": "r²SCAN+rVV10", "before_relaxation": {"source": "a calculated one from the Materials Project", "space_group": "Imm2", "cell": {"a": 6.624, "b": 6.836, "c": 9.789}, "sites": [["K", "2a", 0, 0, 0], ["K", "2b", 0, 0.5, 0.2491], ["Pb", "4c", 0.242, 0, 0.3858], ["Bi", "4d", 0, 0.2406, 0.6103]]}}, "notes_on_the_results": {"notes": ["The values with spin–orbit coupling rest on a further run, with no atom moved. All the others leave it out. The coupling's change in the states at the Fermi level is only rough, above all near a band's edge, since its tetrahedra aren't corrected for the bands' curvature.", "The crystal lies 8 meV per atom above another structure of this formula, one from OQMD in space group Pnma. That structure has a formation energy of −0.365 eV per atom and 36.6 Å³ per atom, and is listed with 12 atoms in its primitive cell. On its own mesh of k-points, that structure's gap is 0.1 eV in r²SCAN+rVV10 (a full calculation, which looks between those k-points, may find it up to 1 eV narrower, or closed).", "No moments survive from a start with parallel spins.", "Its electrons could fill whole bands, but these overlap the next by at least 0.78 eV."], "on_the_method": {"known_error": "On compounds with a large volume per atom in our tests, it missed measured formation enthalpies by 0.06 eV per atom and volumes by 1.7% on average. Its competing phases and elements may have used any of our builds. Put on one zero, their energies agreed within 0.13 meV per atom in nine of ten, but about one magnetic run in fifty ended in another state."}}, "run_times": {"relaxation_and_ground_state": ["r²SCAN+rVV10 single point, 3 runs (6 atoms): from 12 s (144 k-points, light settings) to 19 s (144 k-points, spin-polarised, light settings) on 4 vCPUs (Intel Xeon), summing to 49 s.", "r²SCAN+rVV10 relaxation, 3 runs (6 atoms): from 10 s (192 k-points, 2 steps) to 26 s (432 k-points, 7 steps) on 16 vCPUs (Intel Xeon), summing to 60 s.", "r²SCAN+rVV10 single point with band energies (6 atoms, 200 k-points, bands at 176 k-points): 20 s on 16 vCPUs (Intel Xeon).", "r²SCAN+rVV10 single point with density of states (6 atoms, 108 k-points, 864-point k-mesh for the density of states): 6 s on 16 vCPUs (Intel Xeon).", "r²SCAN+rVV10+SOC single point with density of states (6 atoms, 108 k-points, 864-point k-mesh for the density of states): 31 s on 16 vCPUs (Intel Xeon).", "Together these used 34 vCPU-minutes."]}}